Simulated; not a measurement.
{"formula": "BiCuS2", "space_group": "Pnma", "property": "point defect", "of": {"defect": "Ni on Cu's site"}, "method": {"name": "HSE06 supercell at one k-point, with the atoms held where r²SCAN+rVV10 left them after a search in PBEsol, and corrected for its size", "program": "VASP 6.6.1, with our DFT code for the band gap and the permittivities, and pydefect 0.10.1 for the correction", "known_error": "Twelve levels of V to Ni in five semiconductors, none an oxide or halide, lay 0.2 eV too near the valence band on average and up to 0.75."}, "notes": ["Charges from +3 to −1 were calculated, in a supercell of 64 atoms whose images lie 9.9 Å apart. There, at one mean-value k-point, away from Γ, VASP relaxed 25 defect structures with PBEsol, and then, with r²SCAN+rVV10, the best at each charge that the defect held. A relaxation stops, often at its first step in the second functional, once it is predicted to gain under 4 meV more in the first or 8 meV in the second, and that gain is counted. One that runs out of steps may have up to 50 meV left. The size correction (after Kumagai and Oba) uses a static permittivity of 17 to 38 by axis.", "Where Ni has a partly filled d or f shell, its levels are less sure, since its structures and spins come from semilocal functionals, and a hybrid too can misplace such a shell.", "Only the nearest neighbours are listed, so longer bonds may be left out.", "The remaining notes are on the crystal's structure and ground state.", "r²SCAN+rVV10 puts Cu's and Ag's filled d levels too high, so such a compound's gap is typically 0.6 to 1.1 eV too narrow, and can close.", "With spin–orbit coupling a gap in r²SCAN+rVV10 is usually too narrow, so it needn't be nearer the real one than the gap without."], "values": {"host_band_gap_eV": 1.3, "stable_charges": [1, 0], "transition_levels": [{"charges": "+1/0", "above_valence_band_eV": 0.51, "below_conduction_band_eV": 0.79}]}, "structure": {"cell": {"a": 6.18, "b": 3.891, "c": 14.362}, "sites": [["Bi", "4c", 0.2323, 0.25, 0.0623], ["Cu", "4c", 0.2443, 0.25, 0.8285], ["S", "4c", 0.1389, 0.25, 0.4011], ["S", "4c", 0.377, 0.25, 0.6804]], "relaxed_in": "r²SCAN+rVV10", "starting_structure": "a measured one from the Crystallography Open Database"}, "ground_state": {"method": "r²SCAN+rVV10", "program": "our DFT code", "energy_above_hull_meV_per_atom": 0, "magnetic_order": "none"}, "notes_on_the_results": {"notes": ["VASP then ran HSE06 on three of the defect's structures and on the perfect cell, with the atoms held. Those are the states that were stable in r²SCAN or might become so, with any other spin that lay lowest in PBEsol but that neither of the two could hold, and the hybrid hasn't tested any other charge. The valence-band top is the perfect cell's highest level, moved by r²SCAN's step from its k-point to the true top, and the gap of 1.3 eV is HSE06's by our DFT code. These values leave out spin–orbit coupling, which narrows the ground state's gap by 0.17 eV.", "As the Fermi level rises through the gap, the defect's charge goes from +1 to 0. (+1/0) lies 0.51 eV above the valence-band top and 0.79 eV below the conduction-band bottom. No negative state was found to be stable in the gap (though the crossing (0/−1) lies only 0.24 eV inside the conduction band).", "Counting from the valence-band top, the study from r²SCAN+rVV10's energies, in the same gap, has (+1/0) at 0.63 eV; (0/−1) at 1.05 eV.", "At a charge of +1, with two unpaired electrons and 80% of the atoms' spin on one Ni, it has 4 S at 2.24 to 2.27 Å, where Cu had 4 S at 2.27 to 2.32 Å. At a charge of 0, with one unpaired electron and 87% of the atoms' spin on one Ni, it has 4 S at 2.25 Å, where Cu had 4 S at 2.27 to 2.32 Å."]}, "run_times": {"this_property": ["Our DFT code, r²SCAN single point, 2 runs (16 atoms): 7 s (24 k-points) and 14 s (112 k-points) on 4 vCPUs (AMD EPYC).", "Our DFT code, r²SCAN single point with band energies, 2 runs (16 atoms, 80 k-points): 9 s (bands at 52 k-points) and 12 s (bands at 103 k-points) on 16 vCPUs (AMD EPYC).", "Our DFT code, r²SCAN single point with band energies, 2 runs (16 atoms): 16 s (80 k-points, bands at 22 k-points) and 18 s (64 k-points, bands at 4 k-points) on 4 vCPUs (AMD EPYC).", "Our DFT code, HSE06 single point with band energies (16 atoms, 64 k-points, bands at 5 k-points): 2.5 min on 32 vCPUs (AMD EPYC).", "Our DFT code, r²SCAN DFPT Γ-point phonons, permittivity and Born charges with their ground state (16 atoms, 80 k-points, 288-point k-mesh for the density and further k-points of its own for the field's response): 4.0 min on 16 vCPUs (AMD EPYC).", "pydefect, finite-size charge corrections, 30 runs: 2 to 4 s each on 4 vCPUs, summing to 82 s.", "Its runs, timed or not, include those on the perfect crystal, and the semilocal search for the defect's structures."]}}